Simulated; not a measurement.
{"formula": "SrBiO2I", "space_group": "Cmcm", "property": "elastic stiffness", "method": {"name": "r²SCAN, from the stresses under strains of about 1% with the atoms relaxed, at 0 K", "program": "dft", "known_error": "In our tests of r²SCAN on semiconductors and insulators without moments, the bulk modulus was typically 6% from the measured one (167 crystals), and the shear modulus 4%, mostly too high (57)."}, "notes": ["The constants are the independent ones, in Voigt's notation, with x along a and y in the plane of a and b.", "The first three moduli are a polycrystal's, as Hill's means of Reuss's and Voigt's bounds, and they give the sound speeds and the Debye temperature. The hydrostatic bulk modulus is a single crystal's, in the limit of zero pressure. The minimum conductivity is Cahill's estimate of what vibrations alone would carry in the same solid fully disordered, at high temperature, and isn't the crystal's.", "An elastically stable crystal can still have unstable vibrations.", "The values leave out spin–orbit coupling.", "The remaining notes are on the crystal's structure and ground state.", "With spin–orbit coupling a gap in r²SCAN is usually too narrow, so it needn't be nearer the real one than the gap without."], "values": {"bulk_modulus_GPa": 41.4, "shear_modulus_GPa": 23.0, "young_modulus_GPa": 58.2, "poisson_ratio": 0.27, "elastically_stable": true, "elastic_constants_GPa": {"C11": 101, "C12": 20.5, "C13": 25.0, "C22": 45.1, "C23": 23.5, "C33": 124, "C44": 21.1, "C55": 22.6, "C66": 13.9}, "density_g_per_cm3": 6.49, "hydrostatic_bulk_modulus_GPa": 37.3, "bulk_modulus_bounds_GPa": [37.3, 45.4], "shear_modulus_bounds_GPa": [21.0, 25.0], "universal_anisotropy_index": 1.2, "bulk_over_shear_modulus": 1.8, "young_moduli_along_x_y_z_GPa": [90.3, 38.1, 110], "linear_compressibilities_along_x_y_z_per_TPa": [5.37, 17.9, 3.58], "longitudinal_sound_speed_km_per_s": 3.33, "transverse_sound_speed_km_per_s": 1.88, "mean_sound_speed_km_per_s": 2.09, "debye_temperature_K": 218, "minimum_lattice_thermal_conductivity_W_per_m_K": 0.48}, "structure": {"cell": {"a": 5.906, "b": 13.7, "c": 5.765}, "sites": [["Sr", "4c", 0, 0.093, 0.25], ["Bi", "4c", 0, 0.427, 0.25], ["O", "8e", 0.27, 0, 0], ["I", "4c", 0, 0.7558, 0.25]], "relaxed_in": "r²SCAN", "starting_structure": "a measured one from the Crystallography Open Database"}, "ground_state": {"method": "r²SCAN", "program": "dft", "energy_above_hull_meV_per_atom": 0, "magnetic_order": "none"}, "notes_on_the_results": {"notes": ["The remaining notes are on the crystal's structure and ground state.", "Without spin–orbit coupling, a wide gap in r²SCAN of an oxide of Bi is typically within about 10% of the measured edge of absorption."]}, "run_times": {"this_property": ["r²SCAN relaxation in a fixed cell for the elastic constants, 6 runs (10 atoms, 96 k-points): from 12 s (5 steps) to 18 s (6 steps) on 16 vCPUs (AMD EPYC), summing to 88 s.", "r²SCAN relaxation in a fixed cell for the elastic constants (10 atoms, 96 k-points, 1 step): 12 s on 4 vCPUs (AMD EPYC).", "Together these used 24 vCPU-minutes."]}}